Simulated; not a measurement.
{"formula": "Ni6Al3Si", "space_group": "P2_1/m", "property": "plasma frequency and Fermi velocity", "method": {"name": "r²SCAN", "program": "The DFT code and BoltzTraP2 26.3.1", "known_error": "In our tests on 28 metals, its plasma frequencies missed the measured ones by 13% in the median and were mostly too high, most of all in the magnets Fe and FeSn, at 1.7 and 2.6 times the measured."}, "notes": ["BoltzTraP2 interpolated the bands from 14594 irreducible k-points. The sums over the Fermi surface are at 300 K, without spin–orbit coupling. The plasma frequency is Drude's, unscreened. All electrons are taken to have one mean free path λ, which isn't calculated. Correlations that make electrons heavier are left out."], "structure": {"cell": {"a": 6.881, "b": 4.014, "c": 8.527, "beta": 107.15}, "sites": [["Ni", "2e", 0.0483, 0.25, 0.4076], ["Ni", "2e", 0.2687, 0.25, 0.0015], ["Ni", "2e", 0.3527, 0.25, 0.3104], ["Ni", "2e", 0.4427, 0.25, 0.6159], ["Ni", "2e", 0.6421, 0.25, 0.1834], ["Ni", "2e", 0.8428, 0.25, 0.804], ["Al", "2e", 0.1441, 0.25, 0.7035], ["Al", "2e", 0.7324, 0.25, 0.5016], ["Al", "2e", 0.9634, 0.25, 0.1061], ["Si", "2e", 0.5566, 0.25, 0.8919]], "relaxed_in": "r²SCAN", "starting_structure": "a calculated one from the Alexandria database"}, "values": {"plasma_frequency_eV": 4.6, "rms_fermi_velocity_1e5_m_per_s": 4.23, "resistivity_times_mean_free_path_1e-16_ohm_m2": 10.4, "lowest_plasma_frequency_eV": 3.76, "highest_plasma_frequency_eV": 5.37, "resistivity_times_mean_free_path_along_best_axis_1e-16_ohm_m2": 7.65, "resistivity_times_mean_free_path_along_worst_axis_1e-16_ohm_m2": 14.6}, "ground_state": {"method": "r²SCAN", "program": "dft", "energy_above_hull_meV_per_atom": 52, "magnetic_order": "none"}, "notes_on_the_results": {"notes": ["The plasma frequency is 5.37 eV along b, 4.53 at 3° from the normal to the ab plane and 3.76 at 3° from a, with a root mean square of 4.60. On their own k-mesh, these sums have 0.51 states per eV and atom at the Fermi level.", "The resistivity times λ is 7.65 × 10⁻¹⁶ Ω m² along b, 11.2 at 6° from the normal to the ab plane and 14.6 at 6° from a, with a harmonic mean of 10.4."]}, "run_times": {"this_property": ["r²SCAN single point with band energies, 44 runs (20 atoms, 200 k-points): from 12 s (bands at 95 k-points) to 1.8 min (bands at 586 k-points) on 16 vCPUs, summing to 28 min.", "BoltzTraP2, band interpolation and Boltzmann transport, 4 runs (20 atoms): from 5 s (12 bands, 95 irreducible k-points) to 20 s (13 bands, 1,881 irreducible k-points) on 4 vCPUs (AMD EPYC), summing to 36 s.", "BoltzTraP2, band interpolation and Boltzmann transport, 2 runs (20 atoms, 13 bands): 79 s (5,270 irreducible k-points) and 11 min (14,594 irreducible k-points) on 32 vCPUs (AMD EPYC).", "Together these used 14 vCPU-hours."]}}